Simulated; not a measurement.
{"formula": "BaNiRhSn2", "space_group": "I-4m2", "property": "Mössbauer parameters", "of": {"nucleus": "119Sn"}, "method": {"name": "r²SCAN", "program": "dft", "known_error": "In our tests its isomer shifts missed 27 measured ones by 0.12 mm/s on average, and its splittings were typically a quarter off, and too large for tin(II)."}, "notes": ["The parameters are for atoms at rest. Velocities are for the γ ray of 23.87 keV. The splitting has the sign of eQVzz, for the excited level's tabulated quadrupole moment Q of −132 mb (Stone, IAEA, INDC(NDS)-0833, 2021).", "The isomer shift is against CaSnO₃ or SnO₂, from the density at the nucleus by a straight line that is fitted to the measured shifts of 27 sites. How well it ranks similar crystals hasn't been tested.", "Spin–orbit coupling is left out, which can move the gradients at and beside Sn. In our tests it moved some heavy elements' by next to nothing, and Bi's in Bi₂Se₃ by over half."], "values": {"sites": {"Sn": {"isomer_shift_mm_per_s": 1.89, "quadrupole_splitting_mm_per_s": -1.09, "Vzz_1e21_V_per_m2": 12.8, "asymmetry": 0.45, "Vzz_axis": "along c"}}}, "structure": {"cell": {"a": 4.594, "c": 11.403}, "sites": [["Ba", "2a", 0, 0, 0], ["Ni", "2c", 0, 0.5, 0.25], ["Rh", "2d", 0, 0.5, 0.75], ["Sn", "4e", 0, 0, 0.3527]], "relaxed_in": "r²SCAN", "starting_structure": "a calculated one from the Alexandria database"}, "ground_state": {"method": "r²SCAN", "program": "dft", "energy_above_hull_meV_per_atom": 75, "magnetic_order": "none"}, "notes_on_the_results": {"notes": ["By Löwdin's projections, Sn's valence shell holds 1.42 s and 2.82 p electrons, of which the p orbital along the axis of Vzz holds 0.87 electrons, and the two across it 0.97 each on average. These counts move charge from anions to cations, so they compare only between sites with like neighbours, and to about 0.03 electron. In our tests an imbalance of under 0.2 electron followed the gradient poorly. In a few test crystals an s electron was worth about +3.6 mm/s of shift, and a p electron −0.4."]}, "run_times": {"this_property": ["r²SCAN single point with electric field gradients (5 atoms, 3,888 k-points): 21 s on 16 vCPUs (AMD EPYC).", "r²SCAN single point with electric field gradients (5 atoms, 1,600 k-points): 28 s on 4 vCPUs (AMD EPYC).", "r²SCAN single point (5 atoms, 864 k-points): 36 s on 4 vCPUs (AMD EPYC).", "Together these used 9.9 vCPU-minutes."]}}